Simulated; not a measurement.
{"step": "iPr-dad* → CH3CH(CH3)NCHCNCH(CH3)CH3* + H*", "abbreviations": {"iPr-dad": "1,4-diisopropyl-1,4-diazabutadiene, C8H16N2"}, "face": "CoSi₂(110)", "about": "Part of a network of reactions for the thermal atomic layer deposition of CoSi2 on itself. The slab was cut from the crystal at rev-vdW-DF2's lattice (a = 5.349 Å), and is 7.6 Å thick, with its lowest 60% of atoms held and Co and Si outermost. In rev-vdW-DF2 its surface energy is 16% above that of the lowest face that was tried, (111), at chemical potentials midway between those of the film's equilibria with its two neighbouring solids. In rev-vdW-DF2's tests of this slab with Cl, CO and an adatom, a finer k-mesh than the energies' moved an energy of adsorption by up to 0.03 eV (1.8%), a wider cell (where the site was the same) by 0.02 eV (1.3%), and more held layers by 0.03 eV (1.8%), where the percentages are of those energies' mean size.", "method": "Plane-wave PAW DFT in our DFT code. rev-vdW-DF2 made the structures and vibrations, from starts that learned potentials proposed, and r²SCAN+rVV10, optB88-vdW and RPBE are single points on those structures. optB88-vdW is close kin to rev-vdW-DF2, so their agreement shows little, and RPBE has no dispersion, so it binds large fragments too weakly. A star marks what is adsorbed. Each fragment is alone in its cell on a clean face, where a film that grows is crowded and rough. Energies are electronic, with no zero-point energy unless they say so. The slab is Co40Si80, with its lowest 72 atoms held, in a cell of 1.62 nm² by 25 Å, with a dipole correction. Its k-mesh is 2×2 shifted for structures and 2×2 shifted for energies, which are extrapolated from a Gaussian smearing of 0.2 eV. Each energy had a search for lower electronic states. rev-vdW-DF2's also tested for a magnet, and the other methods have spin only where it found one. Wavenumbers are with the slab held still, so by the reduced mass the stretch of a bond to one of its atoms is too low, by up to about half where that atom is much the lighter. Reactants and products are each at their lowest found, and apart, from runs that aren't among those timed here. Free molecules and solids were relaxed in rev-vdW-DF2 too, in cells and meshes of their own, and each method has one cutoff for them and the slab. Atoms count as bonded within 1.22 times the sum of their covalent radii plus 0.1 Å, and hollows of different stacking aren't told apart.", "search": "The learned potential PET-MAD began 18 scans and 40 guesses with the bonds half made, and refined the lowest, which it also tried at 24 other places. Another learned potential climbed from 32 copies of the lowest tops. DFT tried 3 of the lowest paths, and a lower one may exist. Moves between sites and conformers are taken to be faster than the step. One calculator jumped between all these structures, which is the likely cause of any warning on its trajectory's energy.", "known_errors": ["Against 15 barriers of small molecules on Ru, Rh, Ir and NiAl, derived from measurements (three are those of functionals that match molecular beams, one of them RPBE), the mean absolute error was 0.41 eV (46% of the mean size) in rev-vdW-DF2, 0.50 (55%) in r²SCAN+rVV10, 0.35 (39%) in optB88-vdW and 0.16 (18%) in RPBE. On average rev-vdW-DF2 put the 7 from the gas 0.56 eV (77%) too low, the 5 splittings on the surface 0.29 eV (31%) too low and the 3 recombinations 0.28 eV (22%) too high. In rev-vdW-DF2, 29 differences between them of over 0.2 eV (0.87 on average) were 58% off, and 86% had the right sign. So rev-vdW-DF2 missed our pass mark (0.2 eV and 25%, with differences under 50% off and 85% right in sign). RPBE met it. Trends between faces are barely tested. No measured case had a halogen, a precursor or a large ligand, or was on Mo or a silicide.", "A random 162 steps were searched again on PET-MAD alone, about three times as hard and from another seed. In rev-vdW-DF2 its top was over 0.1 eV lower (about 14% of a typical barrier) in 24, and that much higher in 11. Only 10 of the lower ones were converged saddles that lead to the products, and those were at most 0.5 eV lower.", "As a test of the program alone, VASP made r²SCAN+rVV10 single points on the same structures for 1099 steps of smaller fragments without spin. Its barriers differed from our DFT code's by a mean 0.004 eV (0.6% of their mean size), and by at most 0.03."], "outcome": "The top is a saddle that was converged on DFT's forces, with a negative curvature along its mode. DFT relaxations from its two sides gave the structures before and after it. Those could stop at 0.05 eV/Å, so either may be a shelf and no true minimum.", "top_above_the_reactants_eV": {"rev-vdW-DF2": 0.48, "r²SCAN+rVV10": 0.6, "optB88-vdW": 0.55, "RPBE": 0.58, "range": "0.12 eV, 22% of their mean size (0.12 eV without RPBE)"}, "top_above_the_free_molecule_eV": {"rev-vdW-DF2": -2.22, "r²SCAN+rVV10": -2.52, "optB88-vdW": -2.19, "RPBE": 0.23, "range": "2.75 eV, 154% of their mean size (0.33 eV without RPBE)", "signs": "differ, but only by RPBE's"}, "reaction_energy_eV": {"rev-vdW-DF2": -0.14, "r²SCAN+rVV10": -0.25, "optB88-vdW": -0.13, "RPBE": -0.34, "range": "0.21 eV, 98% of their mean size (0.12 eV without RPBE)", "signs": "agree"}, "rates": {"about": "By transition-state theory, at kT/h over the highest in free energy of the top and the two sides, with no tunnelling, diffusion or count of equivalent paths. Where two fragments meet, a constant is per site, and is to be multiplied by both coverages. The adsorbate's atoms vibrate harmonically on a rigid slab, with imaginary modes and those under 50 cm⁻¹ raised to that, which understates the entropy of what is loosely bound.", "°C": [200, 300, 400], "forward": {"rev-vdW-DF2_zero_point_change_to_the_top_eV": -0.19, "rev-vdW-DF2_prefactor_over_the_top_at_300_°C_per_s": "1.9e+13", "log10_rate_constant_per_s": {"rev-vdW-DF2": [10.2, 10.8, 11.2], "r²SCAN+rVV10": [8.9, 9.7, 10.3], "optB88-vdW": [9.4, 10.1, 10.7], "RPBE": [9.1, 9.9, 10.5], "range": [1.3, 1.1, 0.9], "range_without_RPBE": [1.3, 1.1, 0.9]}}, "backward": {"rev-vdW-DF2_zero_point_change_to_the_top_eV": -0.07, "rev-vdW-DF2_prefactor_over_the_top_at_300_°C_per_s": "9.3e+12", "log10_rate_constant_per_s": {"rev-vdW-DF2": [7.1, 8.2, 8.9], "r²SCAN+rVV10": [4.6, 6.1, 7.2], "optB88-vdW": [6.4, 7.6, 8.5], "RPBE": [3.8, 5.5, 6.6], "range": [3.3, 2.7, 2.3], "range_without_RPBE": [2.5, 2.1, 1.7]}}, "from_the_gas": {"about": "Of an ideal gas that is trapped at every collision, and then either leaves or takes this step, on 15 sites a nm².", "collisions_per_site_and_s_at_10_Pa": [6800.0, 6200.0, 5700.0], "log10_chance_per_collision": {"rev-vdW-DF2": [0.0, 0.0, 0.0], "r²SCAN+rVV10": [0.0, 0.0, 0.0], "optB88-vdW": [0.0, 0.0, 0.0], "RPBE": [-8.3, -8.0, -7.7], "range": [8.3, 8.0, 7.7], "range_without_RPBE": [0.0, 0.0, 0.0]}}}, "in_rev-vdW-DF2": {"apart": {"iPr-dad*": "N to 2 Si; N to 1 Co and 1 Si", "CH3CH(CH3)NCHCNCH(CH3)CH3*": "N to 1 Si; C to 1 Si; C to 1 Co; N to 1 Co and 1 Si", "H*": "H to 1 Co and 1 Si"}, "along_the_path": {"before": {"eV_against_the_top_on_the_structures_mesh": -0.35, "parting_C14–H15_Å": 1.16, "bonded": "N to 2 Si (×2); C to 1 Co and 1 Si; H to 1 Co"}, "top": {"eV_against_the_top_on_the_structures_mesh": 0.0, "parting_C14–H15_Å": 1.71, "bonded": "N to 2 Si (×2); C to 1 Co and 1 Si; H to 1 Co"}, "after": {"eV_against_the_top_on_the_structures_mesh": -0.49, "parting_C14–H15_Å": 3.07, "bonded": "N to 2 Si (×2); C to 1 Co and 1 Si; H to 1 Co and 1 Si"}}, "at_the_top": {"bonds_to_the_slab_Å": {"N11–Si(s)": [1.92, 2.04], "C14–Co(s)": [2.01], "C14–Si(s)": [2.33], "H15–Co(s)": [1.51], "N16–Si(s)": [1.85, 2.12]}, "own_bonds_Å": {"C1–C5": 1.52, "C5–C7": 1.52, "C5–N11": 1.51, "N11–C12": 1.42, "C12–C14": 1.36, "C14–N16": 1.46, "N16–C17": 1.5, "C17–C19": 1.52, "C17–C23": 1.52}, "bader_charge_e": -1.86, "bader_charges_e": {"C1": 0.01, "C5": 0.29, "C7": 0.01, "N11": -1.48, "C12": 0.26, "C14": 0.07, "N16": -1.44, "C17": 0.31, "C19": 0.02, "C23": 0.01}, "work_function_eV": {"clean": 5.1, "with_it": 4.24}, "d_band_centre_of_the_bonded_atoms_when_clean_eV": -1.16, "largest_move_of_a_slab_atom_Å": 0.26, "wavenumbers_cm-1": "684i 64 67 82 87 87 102 171 179 225 230 240 246 254 285 297 328 348 387 400 428 455 467 554 577 590 694 739 786 823 874 897 900 917 925 928 983 1045 1103 1114 1117 1133 1151 1153 1259 1298 1300 1336 1338 1346 1347 1365 1367 1422 1423 1427 1429 1441 1443 1445 1453 1486 1841 2909 2918 2919 2922 2929 2938 2985 2988 2991 3004 3009 3011 3015 3016 3052", "structure_Å": "C1 0.00 0.00 3.30; H2 0.71 -0.57 2.68; H3 0.56 0.75 3.88; H4 -0.46 -0.70 4.01; C5 -1.09 0.64 2.45; H6 -1.65 -0.16 1.93; C7 -2.07 1.47 3.27; H8 -2.89 1.86 2.64; H9 -2.51 0.86 4.07; H10 -1.55 2.33 3.74; N11 -0.51 1.48 1.34; C12 0.37 2.52 1.73; H13 1.27 2.23 2.27; C14 0.19 3.79 1.26; H15 -1.32 4.49 1.65; N16 1.37 4.65 1.27; C17 1.88 5.30 2.53; H18 2.67 5.98 2.16; C19 2.51 4.29 3.48; H20 3.01 4.83 4.29; H21 1.74 3.64 3.94; H22 3.26 3.67 2.97; C23 0.79 6.13 3.21; H24 1.21 6.63 4.09; H25 0.38 6.90 2.53; H26 -0.04 5.49 3.54; Si(s) -1.62 2.17 -0.06; Si(s) 0.68 0.61 -0.07; Co(s) -1.34 4.46 0.14; Si(s) 0.67 5.55 -0.18; Si(s) 2.84 3.80 -0.01"}}, "notes": ["Whatever has over nine atoms other than H is in a wider cell than the rest. Each energy is taken against its own cell's clean slab.", "No barrier was sought between the gas and its adsorbed state."], "run_times": ["a search for a fragment's poses with the learned potential PET-MAD (146 atoms): 1,291 s on 16 vCPUs (AMD EPYC).", "a search for a step's saddles with the learned potential PET-MAD (146 atoms): 2,611 s on 16 vCPUs (Intel Xeon).", "rev-vdW-DF2 search for a saddle and its ends in our DFT code, with the learned potential PET-MAD choosing the steps (146 atoms): 1,531 s on 16 vCPUs (AMD EPYC).", "rev-vdW-DF2 relaxation of a slab in our DFT code (120 atoms): 55 s on 16 vCPUs (AMD EPYC).", "rev-vdW-DF2 single point on a slab in our DFT code, with a search for lower electronic states, 3 runs (120 to 146 atoms): 35 to 509 s each on 16 vCPUs (AMD EPYC).", "r²SCAN+rVV10 single point on a slab in our DFT code, with a search for lower electronic states, 2 runs (120 to 146 atoms): 339 to 370 s each on 16 vCPUs (Intel Xeon).", "optB88-vdW single point on a slab in our DFT code, with a search for lower electronic states, 2 runs (120 to 146 atoms): 44 to 94 s each on 16 vCPUs (AMD EPYC, Intel Xeon).", "RPBE single point on a slab in our DFT code, with a search for lower electronic states, 2 runs (120 to 146 atoms): 92 to 94 s each on 16 vCPUs (Intel Xeon).", "searches for saddles and their ends with a learned potential, and not DFT (146 atoms): 26 s on one shared H100.", "rev-vdW-DF2 force constants of an adsorbate by finite differences in our DFT code, 5 runs (146 atoms): 684 to 2,934 s each on 16 vCPUs (AMD EPYC, Intel Xeon)."]}